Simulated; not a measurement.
{"material": "amorphous Ti₆₀Nb₂₆Hf₁₄ oxide", "family": "optical oxide films and glasses", "design": {"base": "Ti", "second": "Hf", "second_percent": 14, "third": "Nb", "third_percent": 26, "fourth": null, "fourth_percent": 0}, "nominal_atomic_percent": {"Hf": 4.47, "Nb": 8.31, "O": 68.05, "Ti": 19.17}, "method": "One cell of this glass, which learned potentials quenched from the melt and DFT then relaxed. One cell's values scatter about the glass's. Springs kept the hot anions from pairing. So fast a quench leaves more disorder than a real glass has, and the composition may really crystallise or unmix. VASP then calculated the cells in r²SCAN+rVV10 at one k-point, without spin. A learned potential proposes how the ions follow a strain or a field, and directions in which it slides are pinned. That can leave one cell's modulus a fifth too high. The moduli are Voigt's averages, an upper bound. Neighbours are counted within 1.32 times the cation's usual distance to its three nearest anions, and their means are over the cations. The mean bond length averages each kind of bond's median. The formation energy is from the elements' crystals and molecules, with no correction. The electrons' responses are plain r²SCAN's. The spectrum is of independent electrons on a finer mesh, with the empty bands raised by HSE06's shift. Tauc's line is fitted where α is 30,000 to 200,000 per cm, and no gap is given where it ends well below the cells' lowest transitions. The index is at 633 nm, from ε∞ in a finite field, with that spectrum's dispersion.", "check_against_measurements": {"summary": "Against measurements on dense films and bulk glasses of oxides and oxynitrides, this method's mean error, and its root-mean-square error in a change, were: density 1% low and 5% (45 cases); Young's modulus 18% low and 21% (29 cases); index 1% high and 3% (34 cases); dielectric constant κ 3% low and 37% (76 cases); Tauc gap 13% low and 23% (31 cases, and 1 with no value). Over amorphous materials of all sorts, they were 1% high and 2% for 50 bond lengths, and 1% high and 13% for 53 coordination numbers. No formation energy or thermal conductivity was compared.", "properties": {"density": {"bar": "met", "least_change_taken_as_resolved": "12%"}, "Young's modulus": {"bar": "missed, with an error in a change of 21% (23% among films), against a bar of 11% and 64% for predicting no change", "least_change_taken_as_resolved": "26%"}, "refractive index": {"bar": "missed, with an error in a change of 4.1% among films, against a bar of 3.5% and 19% for predicting no change", "least_change_taken_as_resolved": "7%"}, "dielectric constant κ": {"bar": "missed, with an error in a change of 37% (45% among films), against a bar of 15% and 90% for predicting no change", "least_change_taken_as_resolved": "57%"}, "Tauc gap": {"bar": "missed, with an error in a change of 23%, against a bar of 9% and 39% for predicting no change", "least_change_taken_as_resolved": "26%"}, "mean bond length": {"bar": "missed, with an error in a change of 2.7% among films, against a bar of 2% and 22% for predicting no change", "least_change_taken_as_resolved": "4%"}, "mean coordination number": {"bar": "missed, with an error in a change of 13% (15% among films), against a bar of 10% and 69% for predicting no change", "least_change_taken_as_resolved": "17%"}}}, "atoms_in_the_cell": {"Hf": 4, "Nb": 8, "O": 66, "Ti": 19}, "density_g_per_cm3": 4.853, "youngs_modulus_gpa": 105.697, "mean_coordination": 5.774, "mean_bond_length_angstrom": 1.972, "formation_energy_ev_per_atom": -3.224, "bulk_modulus_gpa": 96.416, "shear_modulus_gpa": 40.119, "failures": [], "structure_from_the_learned_potential": {"cubic_cell_side_angstrom": 10.556, "positions_angstrom": {"Hf": [[5.849, 3.774, 5.736], [3.908, 9.015, 7.619], [2.004, 3.058, 6.305], [9.269, 9.728, 2.397]], "Nb": [[0.184, 8.337, 9.921], [6.899, 4.444, 2.099], [9.211, 4.107, 5.232], [0.048, 2.697, 1.777], [1.498, 10.079, 5.577], [2.25, 10.365, 1.828], [2.41, 5.255, 2.798], [8.994, 0.273, 5.588]], "O": [[2.087, 9.6, 3.678], [3.033, 7.078, 7.351], [9.359, 8.869, 8.367], [5.724, 10.201, 0.712], [7.296, 3.778, 3.912], [9.009, 1.874, 9.273], [0.431, 6.987, 8.609], [5.597, 5.523, 2.765], [7.541, 8.659, 1.971], [2.003, 2.094, 8.022], [9.666, 5.557, 3.968], [9.723, 7.925, 3.322], [5.654, 7.479, 0.959], [7.744, 4.482, 6.364], [0.555, 9.677, 1.439], [7.906, 0.238, 7.315], [9.69, 3.006, 3.536], [7.713, 6.95, 6.766], [2.057, 9.82, 7.379], [8.285, 4.566, 9.085], [0.769, 2.429, 0.037], [4.438, 8.232, 9.423], [6.544, 2.219, 2.069], [1.968, 8.106, 10.318], [3.497, 8.779, 1.902], [4.608, 0.301, 8.013], [4.819, 2.69, 4.338], [8.752, 9.682, 0.229], [6.204, 2.396, 7.094], [3.124, 6.489, 4.06], [10.032, 5.907, 6.254], [5.276, 5.813, 5.679], [10.345, 10.329, 4.248], [5.352, 8.122, 3.888], [6.464, 1.831, 9.868], [8.673, 3.532, 1.083], [3.947, 0.989, 2.362], [0.607, 8.091, 5.719], [5.626, 5.282, 8.103], [8.493, 8.937, 5.762], [4.079, 2.413, 10.541], [3.363, 4.829, 9.299], [0.627, 4.541, 1.975], [2.357, 1.324, 5.121], [7.905, 0.144, 3.73], [3.418, 9.028, 5.526], [1.843, 4.983, 7.007], [3.94, 3.76, 6.593], [0.296, 10.425, 9.455], [2.215, 3.883, 4.209], [6.975, 9.848, 9.112], [0.014, 0.471, 6.558], [1.461, 1.588, 2.468], [9.267, 1.219, 1.921], [8.304, 2.036, 5.264], [9.903, 7.243, 0.596], [1.295, 6.812, 2.424], [3.432, 3.702, 2.07], [2.685, 0.221, 0.041], [3.409, 5.921, 1.11], [7.976, 5.963, 1.931], [6.033, 4.264, 0.354], [7.286, 7.407, 9.205], [0.001, 3.289, 6.123], [5.796, 8.616, 6.805], [7.532, 6.977, 4.295]], "Ti": [[3.472, 8.268, 3.872], [7.657, 8.686, 7.651], [7.301, 5.797, 8.217], [10.122, 6.387, 2.279], [6.168, 7.312, 5.497], [7.912, 3.102, 10.023], [6.203, 1.011, 8.177], [1.097, 6.675, 6.986], [5.316, 1.35, 0.948], [1.582, 1.22, 9.486], [3.31, 2.328, 3.541], [3.752, 5.341, 7.617], [4.143, 4.177, 0.255], [3.714, 7.652, 0.398], [9.375, 7.27, 5.129], [6.802, 8.799, 0.156], [8.958, 0.057, 9.178], [8.05, 1.926, 3.291], [6.558, 7.243, 2.631]]}}, "structure_relaxed_by_dft": {"cubic_cell_side_angstrom": 10.54, "positions_angstrom": {"Hf": [[5.849, 3.74, 5.708], [3.888, 9.014, 7.602], [2.007, 3.072, 6.277], [9.255, 9.7, 2.387]], "Nb": [[0.177, 8.337, 9.92], [6.867, 4.43, 2.082], [9.185, 4.111, 5.252], [0.074, 2.67, 1.794], [1.499, 10.089, 5.552], [2.264, 10.313, 1.775], [2.409, 5.244, 2.783], [8.975, 0.291, 5.573]], "O": [[2.074, 9.586, 3.658], [3.021, 7.086, 7.33], [9.349, 8.873, 8.341], [5.722, 10.178, 0.685], [7.298, 3.786, 3.917], [9.132, 1.887, 9.208], [0.455, 6.992, 8.615], [5.577, 5.504, 2.801], [7.533, 8.634, 1.978], [2.006, 2.116, 8.001], [9.627, 5.55, 3.973], [9.71, 7.912, 3.329], [5.638, 7.467, 0.961], [7.709, 4.484, 6.383], [0.544, 9.647, 1.428], [7.898, 0.261, 7.314], [9.685, 2.989, 3.549], [7.695, 6.96, 6.758], [2.044, 9.824, 7.381], [8.283, 4.572, 9.084], [0.799, 2.467, 0.052], [4.441, 8.212, 9.39], [6.542, 2.224, 2.082], [1.974, 8.111, 10.336], [3.497, 8.758, 1.89], [4.583, 0.307, 8.053], [4.817, 2.653, 4.321], [8.725, 9.672, 0.222], [6.185, 2.386, 7.096], [3.092, 6.459, 4.089], [10.002, 5.899, 6.254], [5.265, 5.773, 5.692], [10.339, 10.328, 4.246], [5.308, 8.068, 3.877], [6.555, 1.829, 9.872], [8.661, 3.517, 1.098], [3.944, 0.957, 2.338], [0.598, 8.074, 5.716], [5.609, 5.328, 8.161], [8.475, 8.943, 5.762], [4.124, 2.369, 10.486], [3.326, 4.829, 9.267], [0.619, 4.54, 2.0], [2.36, 1.309, 5.126], [7.915, 0.157, 3.727], [3.407, 9.023, 5.511], [1.849, 4.993, 6.956], [3.95, 3.757, 6.588], [0.283, 10.396, 9.468], [2.226, 3.853, 4.2], [6.97, 9.837, 9.084], [0.013, 0.487, 6.55], [1.468, 1.551, 2.477], [9.278, 1.208, 1.906], [8.258, 2.054, 5.272], [9.881, 7.246, 0.623], [1.296, 6.807, 2.43], [3.406, 3.653, 2.044], [2.661, 0.259, 0.006], [3.4, 5.89, 1.118], [7.949, 5.95, 1.92], [5.955, 4.28, 0.375], [7.285, 7.416, 9.21], [0.0, 3.271, 6.113], [5.788, 8.62, 6.789], [7.502, 6.988, 4.301]], "Ti": [[3.425, 8.239, 3.86], [7.635, 8.692, 7.614], [7.295, 5.8, 8.213], [10.105, 6.352, 2.281], [6.125, 7.294, 5.485], [8.007, 3.06, 9.982], [6.178, 1.012, 8.195], [1.098, 6.678, 6.978], [5.313, 1.331, 0.963], [1.53, 1.238, 9.444], [3.306, 2.313, 3.51], [3.758, 5.344, 7.589], [4.097, 4.136, 0.225], [3.72, 7.619, 0.373], [9.356, 7.271, 5.122], [6.819, 8.769, 0.137], [8.937, 0.065, 9.136], [8.055, 1.948, 3.281], [6.536, 7.224, 2.623]]}}, "run_times": ["melt and quench on the learned potential PET-MAD-S 1.6, 6 runs (97 to 100 atoms): 7,473 to 8,777 s each on 4 vCPUs (AMD EPYC).", "r²SCAN+rVV10 relaxation in VASP, 6 runs (97 to 100 atoms): 359 to 3,126 s each on 16 vCPUs (AMD EPYC, Intel Xeon).", "r²SCAN response to a field in VASP, 4 runs (97 to 100 atoms): 1,277 to 3,351 s each on 16 vCPUs (AMD EPYC, Intel Xeon).", "r²SCAN+rVV10 force constants in VASP, 4 runs (97 to 100 atoms): 609 to 2,626 s each on 16 vCPUs (AMD EPYC, Intel Xeon).", "r²SCAN+rVV10 elastic constants in VASP, 5 runs (97 to 100 atoms): 923 to 1,099 s each on 16 vCPUs (AMD EPYC, Intel Xeon).", "HSE06 levels in VASP, 4 runs (97 to 100 atoms): 223 to 320 s each on 16 vCPUs (AMD EPYC, Intel Xeon).", "r²SCAN optical spectrum in VASP, 4 runs (97 to 100 atoms): 583 to 724 s each on 16 vCPUs (AMD EPYC, Intel Xeon).", "r²SCAN+rVV10 elastic constants in VASP, with no result: 1,187 s on 16 vCPUs (Intel Xeon)."]}